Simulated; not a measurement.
{"formula": "C11H10N2O6", "space_group": "P-1", "property": "effective masses", "method": {"name": "r²SCAN+rVV10 without spin–orbit coupling or phonons, as the bare bands' conductivity masses, averaged over each edge's carriers at 300 K", "program": "The DFT code and BoltzTraP2 26.3.1"}, "notes": ["A carrier's mass is the harmonic mean over directions.", "The distance to the next band is the least at one k-point, among the states within 0.1 eV of the edge.", "A density-of-states mass gives the effective density of states at 300 K, and can lie under the conductivity mass where a band isn't parabolic.", "Values are capped at 50 mₑ. A heavier mass is only rough, and the interpolation's noise can make it far too light.", "Coordinates of k are in the reciprocal axes of the conventional cell.", "The remaining notes are on the crystal's structure and ground state.", "In a crystal of molecules, the gap in r²SCAN+rVV10 was typically 35 to 45% narrower than by G₀W₀ in our tests."], "structure": {"cell": {"a": 7.46, "b": 7.418, "c": 10.007, "alpha": 99.45, "beta": 103.43, "gamma": 94.75}, "sites": [["C", "2i", -0.0015, 0.4199, 0.2326], ["C", "2i", 0.0186, 0.3133, 0.5995], ["C", "2i", 0.0284, 0.094, 0.2133], ["C", "2i", 0.0821, 0.5491, 0.3556], ["C", "2i", 0.1347, 0.9395, 0.1704], ["C", "2i", 0.1759, 0.5667, 0.8479], ["C", "2i", 0.1955, 0.3078, 0.6809], ["C", "2i", 0.2467, 0.3007, 0.1391], ["C", "2i", 0.2755, 0.4274, 0.8061], ["C", "2i", 0.3372, 0.1338, 0.0942], ["C", "2i", 0.3484, 0.6704, 0.5399], ["H", "2i", 0.0361, 0.7863, 0.4963], ["H", "2i", 0.0389, 0.8121, 0.1351], ["H", "2i", 0.2341, 0.6681, 0.9426], ["H", "2i", 0.2415, 0.9247, 0.2627], ["H", "2i", 0.2715, 0.6858, 0.6206], ["H", "2i", 0.3666, 0.801, 0.5048], ["H", "2i", 0.4141, 0.4178, 0.8646], ["H", "2i", 0.3824, 0.1528, 0.0006], ["H", "2i", 0.4603, 0.1267, 0.178], ["H", "2i", 0.4827, 0.6265, 0.5801], ["O", "2i", 0.1003, 0.926, 0.7336], ["O", "2i", 0.2142, 0.9684, 0.059], ["O", "2i", 0.2539, 0.5274, 0.4238], ["O", "2i", 0.2548, 0.0961, 0.5055], ["O", "2i", 0.3018, 0.4552, 0.1298], ["O", "2i", 0.4465, 0.1427, 0.7101], ["N", "2i", 0.0929, 0.2674, 0.1924], ["N", "2i", 0.3062, 0.1719, 0.6289]], "relaxed_in": "r²SCAN+rVV10", "starting_structure": "a measured one from the Crystallography Open Database"}, "values": {"electron_mass_mₑ": "over 50", "electron_masses_by_direction_mₑ": {"at 7° from [1−10]": 30, "at 12° from [110]": "over 50", "at 10° from c": "over 50"}, "electron_density_of_states_mass_mₑ": 15, "effective_density_of_conduction_states_at_300_K_per_cm3": 1.4e+21, "conduction_bottom_at": "zone-boundary point k = (0.5, −0.5, 0)", "distance_to_the_next_conduction_band_eV": 0.1, "hole_mass_mₑ": "over 50", "hole_masses_by_direction_mₑ": {"at 10° from a": 29, "at 16° from the normal to the ab plane": "over 50", "at 16° from b": "over 50"}, "hole_density_of_states_mass_mₑ": 18, "effective_density_of_valence_states_at_300_K_per_cm3": 1.8e+21, "valence_top_at": "zone-boundary point k = (0, 0, 0.5)", "distance_to_the_next_valence_band_eV": 0.05}, "ground_state": {"method": "r²SCAN+rVV10", "program": "dft", "energy_above_hull_meV_per_atom": 377, "magnetic_order": "none"}, "notes_on_the_results": {"notes": ["Electrons, whose edge lies at the zone-boundary point k = (0.5, −0.5, 0): 29.6 mₑ at 7° from [1−10], 90 at 12° from [110] and 190 at 10° from c, with a harmonic mean of 60. Their density-of-states mass, with all bands and valleys, is 14.9 mₑ. At the edge's own wavevector, the next band lies 0.15 eV higher. Among the states within 0.1 eV of the edge, that vertical distance falls to about 0.10 eV.", "Holes, whose edge lies at the zone-boundary point k = (0, 0, 0.5): 29.4 mₑ at 10° from a, 110 at 16° from the normal to the ab plane and 120 at 16° from b, with a harmonic mean of 59. Their density-of-states mass, with all bands and valleys, is 17.5 mₑ. At the edge's own wavevector, the next band lies 0.07 eV lower. Among the states within 0.1 eV of the edge, that vertical distance falls to about 0.05 eV.", "The remaining notes are on the crystal's structure and ground state.", "Its volume ends 5% smaller than in the measured structure from which it began. The calculation leaves out thermal and zero-point expansion."], "on_the_method": {"known_error": "We have no test on crystals of molecules or on bands as narrow as its electrons' and holes', whose masses depend strongly on the functional, and whose real carriers often hop as small polarons."}}, "run_times": {"this_property": ["r²SCAN+rVV10 single point with band energies, 4 runs (58 atoms, 18 k-points): from 11 s (bands at 47 k-points) to 56 s (bands at 320 k-points) on 16 vCPUs, summing to 2.1 min.", "BoltzTraP2, band interpolation and Boltzmann transport (58 atoms, 5 bands, 68 irreducible k-points): 2 s on 4 vCPUs (Intel Xeon).", "Together these used 34 vCPU-minutes."]}}